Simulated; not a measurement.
{"property": "binding of a point defect to a dislocation", "host": "AlAs", "host_structure": "zinc-blende", "dislocation": "90° Shockley partial", "burgers_vector": "1/6⟨112⟩, 2.32 Å long", "line": "⟨110⟩", "glide_plane": "{111}", "core": "As core", "form": "glide set, with the double-period reconstruction", "defect": "Sb in place of As", "series": ["Substitutes for As, and its vacancy, at the 90° Shockley partial (As core; double period) in AlAs, by defect", "Sb in place of As at the dislocations of AlAs, by dislocation"], "definition": "The defect's energy in the perfect crystal less that at its best place found at the core, each over the same cell without it, so that a positive value means attraction. The defect is defined by the atoms added and removed, and may take any shape. The main value has the Fermi level at the middle of each method's own gap, and on each side the charge that HSE06 makes stable there, among those found. The cores' own bands keep their filling.", "cell": "A periodic cell of 576 atoms, 16.1 Å long along the line, has two straight dislocations of opposite sign, joined by a ribbon of intrinsic stacking fault. Each lies 20 Å from the nearest other, and the cell was strained to cancel its mean stress, except along the line. The two cores are chemically unlike, and can carry opposite charges, which shifts each one's electrostatic potential. One dislocation takes the defect.", "method": "Plane-wave PAW DFT in our DFT code, at 0 K, with no vibrations or spin–orbit coupling. Every run has a cutoff of 330 eV (the middle of its fade, and below the program's default for many elements), with our DFT code's larger frozen core for As, and Gaussian smearing of 0.01 eV. r²SCAN relaxed the structures, at its own lattice. The values in HSE06 and a dielectric-dependent r²SCAN hybrid (12.1% exact exchange, which is 1/ε∞ in r²SCAN) are single points on those. Each supercell's energy follows our DFT code's search for lower electronic states, magnetic ones included. The reference is a perfect supercell of 576 atoms with the same length along the line. Forces are under 0.02 eV/Å, at the k-point (¼, ¼, ¼). Charged cells have Kumagai and Oba's correction, with r²SCAN's static permittivity (a mean of 10.3), and the two cells are aligned by the potential at the atoms farthest from the cores. A charge counts only where our own test finds its carriers bound to the defect, and not spread through the cell or along a core. A carrier that only a hybrid's own relaxation would trap is missed.", "search": "At the core the learned potential PET-MAD made 64 relaxations, from unlike sites and from random leaps. At each charge of the main search another learned potential relaxed 44 starts. DFT relaxed 27 structures: the lowest of those and some sites picked for their strain or bonding, and at other charges its own lowest and some with a bond opened. The perfect crystal was searched likewise, with 3 in DFT.", "known_errors": "This kind of calculation missed its small check against measurements. In Si, r²SCAN binds neutral O 44% and neutral B 90% more strongly than measured, and neutral Au 53% more weakly, though measurements average over sites. A weaker check of sites, mostly against images of nitride alloys, passed with 9 of 10: in eight cases in GaN, AlN and diamond (four from one experiment) r²SCAN puts the solute on the observed side of the core, as its size alone would, and in GaN it picks the dislocation that gathers more Al, but not the one that gathers more Mg. Binding energies in other hosts, and the charge levels, are unchecked. In 15 repeats, a cell with 1.8 times the atoms changed r²SCAN's binding by 0.025 eV (3%) on average, and by up to 0.08 eV (20%) for a charged dopant in GaAs. In 5, a longer line changed it by 0.016 eV (1%) on average. In 29 random cases, two searches from different seeds, one twice as wide and neither with exchanges of atoms, gave main values within 0.05 eV in 25. For a vacancy and an interstitial in SiC they differed by 0.6 and 0.7 eV (19 and 66%). In 6 cases the energy at some charge differed by over 0.1 eV, so the other charges and the levels are less sure. On 67 bindings in 14 semiconductors, r²SCAN in VASP differed by 0.024 eV (2%) on average, and at most by 0.18 eV (43%), for Cu in InP. That leaves out five in which VASP ended in another spin state, and those in which it gave no value. In 58 tests of r²SCAN, PBEsol and RPBE on small cells, these settings gave forces within 0.5% of those at 600 eV with the default cores.", "charge": {"at_the_core": 0, "in_the_perfect_crystal": 0}, "binding_energy_eV": {"r²SCAN": 0.48, "HSE06": 0.47, "dielectric-dependent r²SCAN hybrid": 0.49}, "agreement": "All find attraction. They span 0.02 eV, or 4% of their mean size.", "by_charge": {"+2": {"r²SCAN at the core": "changes the other dislocation's bonds, probably by passing carriers to it", "r²SCAN in the perfect crystal": "leaves holes in a band"}, "0": {"r²SCAN at the core": "3 Al + 1 As at 2.60–2.69 Å, 0.0 μB", "r²SCAN in the perfect crystal": "4 Al at 2.60–2.61 Å, 0.0 μB", "binding_eV": {"r²SCAN": 0.48, "HSE06": 0.47}}, "−1": {"r²SCAN at the core": "3 Al + 1 As at 2.60–2.70 Å, 1.0 μB, but not stable while the clean core is neutral, so the core itself may hold these carriers", "r²SCAN in the perfect crystal": "not calculated"}, "−2": {"r²SCAN at the core": "4 Al at 2.62–2.70 Å, 0.0 μB, but not stable while the clean core is neutral, so the core itself may hold these carriers", "r²SCAN in the perfect crystal": "leaves electrons in a band"}, "−3": {"r²SCAN at the core": "4 Al at 2.62–2.70 Å, 1.0 μB, but not stable while the clean core is neutral, so the core itself may hold these carriers", "r²SCAN in the perfect crystal": "not calculated"}}, "charge_levels": {"about": "Transitions between the charges that count, in eV above the perfect crystal's valence edge, so with no shallow, hydrogen-like ones. HSE06 has only the charges that r²SCAN makes stable, or nearly so, in or near its gap, at the core or in the crystal. The core's are given only within the window in which the clean core stays neutral, as judged by the clean array's bands and by opening a bond to trap two carriers. Here it's narrowed by a deeper trap, which separate runs found by relaxing a guest's charged form without the guest.", "r²SCAN": {"crystal's_gap": 1.81, "in_the_perfect_crystal": "none found", "window": [0.78, 0.96], "at_the_core": "none found", "binding_eV_with_the_Fermi_level_at_the_window's_ends": [0.48, 0.48]}, "HSE06": {"crystal's_gap": 2.09, "in_the_perfect_crystal": "none found", "window": [0.77, 1.23], "at_the_core": "none found", "binding_eV_with_the_Fermi_level_at_the_window's_ends": [0.47, 0.47]}}, "by_place": {"about": "r²SCAN's binding at each unlike place that it relaxed, with the charge 0 there and in the perfect crystal.", "columns": ["x from the core's middle (Å)", "y", "the clean site's volume (% over the crystal's)", "nearest atoms", "binding (eV)"], "rows": [[-0.4, -0.4, 2.9, "3 Al + 1 As at 2.60–2.69 Å", 0.48], [0.8, -0.4, 2.0, "3 Al + 1 As at 2.60–2.67 Å", 0.45], [3.2, -0.4, 5.3, "3 Al + 1 As at 2.61–2.70 Å", 0.41], [0.3, 3.0, 6.3, "4 Al at 2.63–2.68 Å", 0.27], [-9.1, 9.6, 0.1, "4 Al at 2.60–2.61 Å", 0.01, "between the dislocations"], [-2.1, -3.8, -6.1, "4 Al at 2.55–2.58 Å", -0.34]]}, "structures_in_r²SCAN": {"about": "Of the main states. Atoms are given in Å from the guest, with z along the line, and at the core y normal to {111}. The crystal's nearest neighbours are 2.46 Å apart. A Löwdin charge depends on its basis, and suits only a comparison of the two places.", "clean_core": {"period_ang": 8.03, "in_8.03_ang_of_line": {"rings_of_3_4_5_or_7_atoms": {"5": 4, "7": 8}, "atoms_without_their_four_usual_neighbours": {"As bonded to 3 Al and 1 As": 4}}, "shortest_and_longest_bonds_ang": {"Al–As": [2.39, 2.56], "As–As": [2.51, 2.51]}, "least_and_greatest_bond_angle_deg": [94, 133]}, "at_the_core": {"ang_from_the_core's_middle": 0.6, "side": "level with its middle", "clean_site's_Voronoi_volume_percent_over_the_crystal's": 2.9, "clean_site's_neighbours": {"Al": 3, "As": 1}, "electron's_potential_energy_at_the_clean_site_over_the_far_atoms'_eV": -1.1, "nearest_atoms": "3 Al + 1 As at 2.60–2.69 Å", "ang_off_its_site": 0.04, "host_atoms_that_moved_over_0.3_bonds": 0, "Lowdin_charge_e": 0.16, "moment_added_to_the_cell_muB": 0.0, "atoms": ["Sb 0.00 0.00 0.00", "Al 1.47 1.16 1.80", "As -2.46 -0.01 1.00", "Al 0.51 -2.57 -0.58", "Al -0.16 1.09 -2.46", "As -2.39 0.14 -2.88", "As 3.62 0.13 1.14", "Al -3.54 1.02 -0.92", "As 0.74 3.49 1.38", "As -1.75 -3.33 -0.81", "Al -2.78 -2.44 1.19", "As 1.71 -3.29 1.39", "As 1.29 -0.01 4.01", "Al 0.71 -2.41 3.43", "As 1.26 -0.01 -4.11", "Al -0.59 4.24 -0.67", "As 0.54 3.44 -2.69"]}, "in_the_perfect_crystal": {"nearest_atoms": "4 Al at 2.60–2.61 Å", "ang_off_its_site": 0.0, "host_atoms_that_moved_over_0.3_bonds": 0, "Lowdin_charge_e": -0.06, "moment_added_to_the_cell_muB": 0.0, "relaxation_volume_from_the_cell's_pressure_ang3": 11.8, "atoms": ["Sb 0.00 0.00 0.00", "Al -1.23 0.87 2.12", "Al -1.23 0.87 -2.12", "Al 2.46 0.87 0.00", "Al 0.00 -2.61 0.00", "As 0.00 0.00 -4.05", "As 0.00 0.00 4.05", "As 3.52 0.00 -2.03", "As 1.17 -3.32 -2.03", "As 3.52 0.00 2.03", "As 2.34 3.32 0.00", "As 1.17 -3.32 2.03", "As -2.35 -3.32 0.00", "As -1.17 3.32 -2.03", "As -3.52 0.00 2.03", "As -1.17 3.32 2.03", "As -3.52 0.00 -2.03"]}}, "run_times": ["r²SCAN relaxation of the host alone in the dipole's cell, with a search for lower electronic states, in our DFT code (576 atoms): 30 s on one H100.", "a search of a defect's sites and shapes, with the learned potential PET-MAD, 2 runs (576 atoms): 173 to 242 s each on 16 vCPUs (AMD EPYC, Intel Xeon).", "r²SCAN relaxation of the defect in the dipole's cell, with a search for lower electronic states, in our DFT code, 27 runs (576 atoms): 29 to 248 s each on one H100.", "relaxations with a learned potential, and not DFT, 8 runs (576 atoms): 4 to 13 s each on one shared H100.", "r²SCAN relaxation of the host after the guest has left, in the dipole's cell, with a search for lower electronic states, in our DFT code, 4 runs (576 atoms): 202 to 253 s each on one H100.", "HSE06 single point of the defect in the dipole's cell, with a search for lower electronic states, in our DFT code, 5 runs (576 atoms): 50 to 53 s each on one H100.", "HSE06 single point of the host alone in the dipole's cell, with a search for lower electronic states, in our DFT code (576 atoms): 49 s on one H100.", "r²SCAN relaxation of carriers that the clean core traps, in the dipole's cell, with a search for lower electronic states, in our DFT code, 2 runs (576 atoms): 32 to 213 s each on one H100.", "HSE06 single point of carriers that the clean core traps, in the dipole's cell, with a search for lower electronic states, in our DFT code (576 atoms): 50 s on one H100.", "dielectric-dependent r²SCAN hybrid single point of the defect in the dipole's cell, with a search for lower electronic states, in our DFT code (576 atoms): 69 s on one H100.", "dielectric-dependent r²SCAN hybrid single point of the host alone in the dipole's cell, with a search for lower electronic states, in our DFT code (576 atoms): 77 s on one H100.", "r²SCAN relaxation of the host alone in the perfect supercell, with a search for lower electronic states, in our DFT code (576 atoms): 24 s on one H100.", "r²SCAN relaxation of the defect in the perfect supercell, with a search for lower electronic states, in our DFT code, 3 runs (576 atoms): 27 to 36 s each on one H100.", "HSE06 single point of the defect in the perfect supercell, with a search for lower electronic states, in our DFT code (576 atoms): 49 s on one H100.", "HSE06 single point of the host alone in the perfect supercell, with a search for lower electronic states, in our DFT code (576 atoms): 50 s on one H100.", "dielectric-dependent r²SCAN hybrid single point of the defect in the perfect supercell, with a search for lower electronic states, in our DFT code (576 atoms): 71 s on one H100.", "dielectric-dependent r²SCAN hybrid single point of the host alone in the perfect supercell, with a search for lower electronic states, in our DFT code (576 atoms): 72 s on one H100."]}